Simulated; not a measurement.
{"formula": "Y5Rh4Cu", "space_group": "P4/mmm", "property": "orbital make-up of the electronic states", "method": {"name": "r²SCAN, with Löwdin's projections of the states", "program": "our DFT code", "known_error": "In our tests on 61 crystals, our DFT code and VASP agreed within 0.05 eV on a centre and 1 point on a share nine times in ten, but another choice of orbitals often changes a share by 10 to 60% of itself, and typically moves a centre by 0.1 eV, or by 0.3 for an early metal's d and 0.7 for a metal's p."}, "notes": ["Our DFT code projects the states on free atoms' orbitals, made orthogonal by Löwdin's method, and our own script averages over energy, so counts and shares are approximate.", "A shell's centre is the mean energy of the middle 80% of its filled states, over all its element's atoms, and its marks are the means around their 10% and 90% points. Its count includes its share of the bonds, so a formally empty shell has one too.", "Energies are from the Fermi level, and states are counted down to −12 eV, or −17 for Y 4d. A shell may have gaps between its marks, so its centre is a mean and needn't be a level. Weight in a distant band can pull a mark far out, and the centre too.", "Densities of states are of both spins, and are converged to about 5%, except beside narrow peaks and in dips. Those at the Fermi level are averaged over about 0.1 eV, so beside a steep edge they take in its tail.", "The rest of the states lies in shells that aren't named, such as most elements' outer s, or in no orbital, as between the atoms. Most metals' empty p shells aren't projected on, so their neighbours' counts and shares take in part of that weight.", "The d shell of Y is wide enough to take in part of the neighbours' states, so its weight in the filled states and at the Fermi level can be too high."], "values": {"filled_shells": {"Y 4d": {"electrons_per_atom": 2.0, "centre_eV": -2.42, "lower_mark_eV": -3.8, "upper_mark_eV": -0.5}, "Rh 4d": {"electrons_per_atom": 8.4, "centre_eV": -2.47, "lower_mark_eV": -3.5, "upper_mark_eV": -1.5}, "Cu 3d": {"electrons_per_atom": 9.7, "centre_eV": -3.07, "lower_mark_eV": -3.5, "upper_mark_eV": -2.5}}, "states_at_the_fermi_level_per_eV_per_atom": 0.49, "mean_states_per_eV_per_atom_in_ranges_from_the_fermi_level": {"−1.5 to 0 eV": 0.49, "−0.3 to 0 eV": 0.47, "0 to 0.3 eV": 0.46, "0 to 1.5 eV": 0.65}, "shares_at_the_fermi_level_percent": {"Y 4d": 43, "Rh 4d": 29, "Cu 3d": 2, "the rest": 25}, "states_at_the_fermi_level_per_eV_per_atom_of_its_element": {"Y 4d": 0.43, "Rh 4d": 0.36, "Cu 3d": 0.12}}, "structure": {"cell": {"a": 3.402, "c": 17.402}, "sites": [["Y", "1a", 0, 0, 0], ["Y", "2g", 0, 0, 0.1984], ["Y", "2g", 0, 0, 0.3961], ["Rh", "2h", 0.5, 0.5, 0.0992], ["Rh", "2h", 0.5, 0.5, 0.2982], ["Cu", "1d", 0.5, 0.5, 0.5]], "relaxed_in": "r²SCAN", "starting_structure": "a calculated one from the Alexandria database"}, "ground_state": {"method": "r²SCAN", "program": "our DFT code", "energy_above_hull_meV_per_atom": 12, "magnetic_order": "none"}, "notes_on_the_results": {"notes": ["Within 1.5 eV of the Fermi level the density of states, per eV and atom and averaged over about 0.1 eV, is highest (0.87) at +1.05 eV. Within 1.5 eV of the Fermi level it is lowest (0.41) at −0.70 eV."]}, "run_times": {"this_property": ["Our DFT code, r²SCAN single point with density of states (10 atoms, 300 k-points, 1,444-point k-mesh for the density of states): 19 s on 16 vCPUs (AMD EPYC)."]}}